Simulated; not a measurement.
{"formula": "C4H16CaCl2N8O4", "space_group": "P2_1/c", "property": "effective masses", "method": {"name": "r²SCAN+rVV10 without spin–orbit coupling or phonons, as the bare bands' conductivity masses, averaged over each edge's carriers at 300 K", "program": "The DFT code and BoltzTraP2 26.3.1"}, "notes": ["A carrier's mass is the harmonic mean over directions.", "The distance to the next band is the least at one k-point, among the states within 0.1 eV of the edge.", "Coordinates of k are in the reciprocal axes of the conventional cell.", "The remaining notes are on the crystal's structure and ground state.", "In a crystal of molecules, the gap in r²SCAN+rVV10 was typically 35 to 45% narrower than by G₀W₀ in our tests."], "caution": "Some of these results are doubtful; see the notes after them.", "structure": {"cell": {"a": 8.063, "b": 12.453, "c": 7.56, "beta": 113.24}, "sites": [["Ca", "2a", 0, 0, 0], ["C", "4e", 0.1238, 0.0995, 0.6598], ["C", "4e", 0.297, 0.6981, 0.5032], ["O", "4e", 0.0458, 0.1054, 0.775], ["O", "4e", 0.1523, 0.6438, 0.4393], ["N", "4e", 0.123, 0.1836, 0.5484], ["N", "4e", 0.2149, 0.0113, 0.6493], ["N", "4e", 0.2972, 0.6985, 0.9556], ["N", "4e", 0.4545, 0.6529, 0.6157], ["H", "4e", 0.0481, 0.2485, 0.5501], ["H", "4e", 0.1674, 0.1751, 0.4412], ["H", "4e", 0.1803, 0.6657, 0.8609], ["H", "4e", 0.2074, 0.5541, 0.2248], ["H", "4e", 0.2681, 0.0063, 0.5485], ["H", "4e", 0.4125, 0.6548, 0.0062], ["H", "4e", 0.4511, 0.5787, 0.6687], ["H", "4e", 0.4356, 0.1993, 0.8177], ["Cl", "4e", 0.3189, 0.0718, 0.2802]], "relaxed_in": "r²SCAN+rVV10", "starting_structure": "a calculated one from the Materials Project"}, "values": {"electron_mass_mₑ": 0.99, "electron_masses_by_direction_mₑ": {"along b": 0.69, "at 3° from c": 0.89, "at 3° from the normal to the bc plane": 2.2}, "electron_density_of_states_mass_mₑ": 0.99, "effective_density_of_conduction_states_at_300_K_per_cm3": 2.5e+19, "conduction_bottom_at": "Γ", "distance_to_the_next_conduction_band_eV": 0.13, "hole_mass_mₑ": 7.0, "hole_masses_by_direction_mₑ": {"at 12° from [101]": 4.0, "at 8° from [10−1]": 8.1, "along b": 19}, "hole_density_of_states_mass_mₑ": 7.8, "effective_density_of_valence_states_at_300_K_per_cm3": 5.5e+20, "valence_top_at": "near k = (0.49, 0.28, 0)", "distance_to_the_next_valence_band_eV": 0.0}, "ground_state": {"method": "r²SCAN+rVV10", "program": "dft", "energy_above_hull_meV_per_atom": 11, "magnetic_order": "none"}, "notes_on_the_results": {"on_the_method": {"known_error": "We have no test on crystals of molecules or on bands as narrow as its holes', whose masses depend strongly on the functional, and whose real carriers often hop as small polarons."}}, "run_times": {"this_property": ["r²SCAN+rVV10 single point with band energies, 6 runs (70 atoms, 20 k-points): from 22 s (bands at 32 k-points) to 74 s (bands at 320 k-points) on 16 vCPUs, summing to 5.0 min.", "BoltzTraP2, band interpolation and Boltzmann transport (70 atoms, 14 bands, 471 irreducible k-points): 4 s on 4 vCPUs (Intel Xeon).", "Together these used 79 vCPU-minutes."]}}